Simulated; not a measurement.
{"formula": "Rb2TlNpO6", "space_group": "I4/mmm", "property": "effective masses", "method": {"name": "r²SCAN without spin–orbit coupling or phonons, as the bare bands' conductivity masses, averaged over each edge's carriers at 300 K", "program": "The DFT code and BoltzTraP2 26.3.1"}, "notes": ["A carrier's mass is the harmonic mean over directions.", "The distance to the next band is the least at one k-point, among the states within 0.1 eV of the edge.", "Values are capped at 50 mₑ. A heavier mass is only rough, and the interpolation's noise can make it far too light.", "In reality an actinide's 5f bands are much changed by spin–orbit coupling and by correlation, which are left out, so the figures for any edge that is made of them are only a rough guide.", "Coordinates of k are in the reciprocal axes of the conventional cell.", "The remaining notes are on the crystal's structure and ground state.", "Where empty 5f levels set the gap, that in r²SCAN can be far narrower than a hybrid functional's, and we haven't tested it against measurement.", "With spin–orbit coupling a gap in r²SCAN is usually too narrow, so it needn't be nearer the real one than the gap without."], "caution": "Some of these results are doubtful; see the notes after them.", "structure": {"cell": {"a": 6.267, "c": 8.446}, "sites": [["Rb", "4d", 0, 0.5, 0.25], ["Tl", "2a", 0, 0, 0], ["Np", "2b", 0, 0, 0.5], ["O", "4e", 0, 0, 0.2386], ["O", "8h", 0.2827, 0.2827, 0]], "relaxed_in": "r²SCAN", "starting_structure": "a calculated one from the Alexandria database"}, "values": {"electron_mass_mₑ": "over 50", "electron_masses_by_direction_mₑ": {"in the ab plane": "over 50", "along c": "over 50"}, "electron_density_of_states_mass_mₑ": 48, "effective_density_of_conduction_states_at_300_K_per_cm3": 8.4e+21, "conduction_bottom_at": "Γ", "distance_to_the_next_conduction_band_eV": 0.66, "hole_mass_mₑ": 2.6, "hole_masses_by_direction_mₑ": {"in the ab plane": 4.1, "along c": 1.5}, "hole_density_of_states_mass_mₑ": 8.7, "effective_density_of_valence_states_at_300_K_per_cm3": 6.4e+20, "valence_top_at": "zone-boundary point k = (0.5, 0, 0.5)", "distance_to_the_next_valence_band_eV": 0.0}, "ground_state": {"method": "r²SCAN", "program": "dft", "energy_above_hull_meV_per_atom": 40, "magnetic_order": "none"}, "notes_on_the_results": {"notes": ["The conduction band comes within 0.02 eV of its bottom at the zone-boundary point k = (0.5, 0, 0.5) too.", "Electrons, whose edge lies at Γ: 1600 mₑ in the ab plane and 3000 along c, with a harmonic mean of 1900. Their band comes within 0.02 eV of that edge at the zone-boundary point k = (0.5, 0, 0.5), where the gap counts as direct. Their density-of-states mass, with all bands and valleys, is 48.3 mₑ. At the edge's own wavevector, the next band lies 0.93 eV higher. Among the states within 0.1 eV of the edge, that vertical distance falls to about 0.66 eV.", "With spin–orbit coupling the conduction bottom is at the zone-boundary point k = (0, 0, 1), so the electrons' masses may differ from these.", "The gap of these bands, 1.30 eV, is well under HSE06's with spin–orbit coupling, 2.60, so their edges may be other states than the real ones, or have other shapes."], "on_the_method": {"known_error": "We have no test on bands as narrow as its electrons', whose masses depend strongly on the functional, and whose real carriers often hop as small polarons."}}, "run_times": {"this_property": ["r²SCAN single point with band energies (10 atoms, 75 k-points, bands at 40 k-points): 12 s on 4 vCPUs (Intel Xeon).", "r²SCAN single point with band energies, 4 runs (10 atoms, 75 k-points): from 10 s to 16 s (both of those: bands at 320 k-points) on 16 vCPUs (Intel Xeon), summing to 51 s.", "BoltzTraP2, band interpolation and Boltzmann transport (10 atoms, 5 bands, 492 irreducible k-points): 8 s on 4 vCPUs (AMD EPYC).", "Together these used 15 vCPU-minutes."]}}